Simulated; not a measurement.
{"formula": "Cu3CdTi4O12", "space_group": "Im-3", "property": "the electronic and static permittivities, Born charges and optical vibrations at Γ", "method": {"name": "the dielectric response, starting from the crystal as relaxed in r²SCAN+U (U = 3 eV on Cu and 1.4 eV on Ti)", "program": "our DFT code", "run_in": "r²SCAN+U, with HSE06's ε∞", "as_run": ["Our DFT code calculated the vibrations at Γ and the Born charges in r²SCAN+U, from the forces and the Berry phases with atoms moved, for the relaxed crystal, in its magnetic order. Perturbation theory here doesn't take that functional with spin, so the electronic permittivity is HSE06's, on the same structure. In our tests HSE06's electronic permittivity was 5% below the measured one in MnO, and 7 to 25% below PBEsol+U's in four oxides."], "by_quantity": ["birefringence: HSE06, on the structure from r²SCAN+U, of the electrons alone, at long wavelengths; in size", "electronic permittivity: HSE06, on the structure from r²SCAN+U", "refractive index: HSE06, on the structure from r²SCAN+U, of the electrons alone, at long wavelengths"], "in_general": "Perturbation theory gives the electronic permittivity and, except in most magnets, the Born charges. Where it can't take the ground state's functional, another stands in. Harmonic vibrations give the ions' part. Against measurements, r²SCAN's electronic permittivity was typically 5% off (HSE06's 2%), at worst 31% high or 66% low, and the top frequency 3%. Across 120 crystals, r²SCAN's static permittivity was typically 4% off below 20, and 21% above. Our DFT code gives the electrons' response and force constants. A repeat uses VASP. Our own scripts take slopes where runs give only forces or Berry phases, impose symmetry and sum rules, find the modes, and apply Gonze and Lee's formulas."}, "notes": ["Our DFT code calculated the vibrations at Γ and the Born charges in r²SCAN+U, from the forces and the Berry phases with atoms moved, for the relaxed crystal, in its magnetic order. Perturbation theory here doesn't take that functional with spin, so the electronic permittivity is HSE06's, on the same structure. In our tests HSE06's electronic permittivity was 5% below the measured one in MnO, and 7 to 25% below PBEsol+U's in four oxides."], "structure": {"cell": {"a": 7.397}, "sites": [["Cu", "6b", 0, 0.5, 0.5], ["Cd", "2a", 0, 0, 0], ["Ti", "8c", 0.25, 0.25, 0.25], ["O", "24g", 0, 0.179, 0.3042]], "relaxed_in": "r²SCAN+U (U = 3 eV on Cu and 1.4 eV on Ti)", "starting_structure": "a measured one from the Crystallography Open Database"}, "values": {"electronic_permittivity": "6.0 (in HSE06, on the structure from r²SCAN+U)", "static_permittivity": 127.9, "refractive_index": "2.45 (in HSE06, on the structure from r²SCAN+U)", "birefringence": "0 (in HSE06, on the structure from r²SCAN+U)", "lowest_optical_vibration_at_Γ_in_cm⁻¹": "63 (in r²SCAN+U)", "highest_vibration_at_Γ_without_the_longitudinal_shift_in_cm⁻¹": "736 (in r²SCAN+U)", "highest_vibration_at_Γ_with_the_longitudinal_shift_in_cm⁻¹": 767}, "notes_on_the_results": {"notes": ["Electronic permittivity ε∞, with the ions held: 6.00. Well below the gap and above the vibrations, the mean gives a refractive index of 2.450.", "Born charges in e, as means over directions: Cu +2.07 (principal values +1.27, +2.38 and +2.57), Cd +2.70, Ti +6.67, O −2.97 (principal values −4.90, −2.33 and −1.67).", "Static permittivity, with the ions free and the cell held: 128. Of the 122 that the ions add to the mean, 52.9 comes from the vibration at 63 cm⁻¹ (kinetic energy 71% Cd, 12% O and 11% Cu), 23.7 from that at 124 cm⁻¹ (60% Cu, 26% Ti and 11% O) and 17.3 from that at 154 cm⁻¹ (57% Cu, 30% Ti and 12% O). The polar vibrations' mean frequency, weighted by what each adds and taken over inverse squares, is 87 cm⁻¹.", "Optical vibrations at Γ, without the longitudinal shift, run from 63 to 736 cm⁻¹, and number 57. The lowest one's kinetic energy is 71% Cd, 12% O and 11% Cu, and the highest one's 100% O. With the field that a long polar wave brings, the highest frequency in any direction is 767 cm⁻¹, and that vibration's kinetic energy is 72% O and 25% Ti.", "For comparison, the crystal was relaxed again and calculated wholly in PBEsol, with a U of 7 eV on Cu. Its volume there is 0.9% smaller. That gives a mean electronic permittivity of 8.11 and a static one of 259, with the lowest vibration at 54 cm⁻¹."]}, "run_times": {"this_calculation": ["Our DFT code, r²SCAN+U finite-difference Γ-point phonons with their ground state (40 atoms, 54 k-points, spin-polarised): 16 min on 16 vCPUs (AMD EPYC).", "Our DFT code, r²SCAN+U single point with Berry-phase polarisation, 9 runs (40 atoms, 4×4×4 k-mesh, spin-polarised): 1.8 to 7.0 min each on 16 vCPUs, summing to 32 min.", "Our DFT code, HSE06 single point (40 atoms, 3×3×3 k-mesh, spin-polarised): 4.2 min on 16 vCPUs (Intel Xeon).", "Our DFT code, HSE06 DFPT permittivity and Born charges with their ground state (40 atoms, 3×3×3 k-mesh, spin-polarised): 15 min on 32 vCPUs (Intel Xeon).", "Our DFT code, PBEsol+U single point, 2 runs (40 atoms, 3×3×3 k-mesh, spin-polarised): 14 to 18 s each on 4 vCPUs (Intel Xeon).", "Our DFT code, PBEsol+U single point (40 atoms, 5×5×5 k-mesh, spin-polarised): 20 s on 16 vCPUs (Intel Xeon).", "Our DFT code, PBEsol+U search for the lowest filling of the orbitals (40 atoms, 2×2×2 k-mesh, spin-polarised, light settings): 31 s on 4 vCPUs (Intel Xeon).", "Our DFT code, PBEsol+U relaxation (40 atoms, 3×3×3 k-mesh, spin-polarised, 5 steps): 10 s on 16 vCPUs (AMD EPYC).", "Our DFT code, PBEsol+U single point with band energies, 2 runs (40 atoms, 5×5×5 k-mesh, spin-polarised): 14 s (bands at 6 k-points) and 55 s (bands at 17 k-points) on 16 vCPUs.", "Our DFT code, PBEsol+U DFPT Γ-point phonons, permittivity and Born charges with their ground state (40 atoms, 54 k-points, 96-point k-mesh for the field's response in a reduced basis, spin-polarised): 15 min on 32 vCPUs (AMD EPYC).", "Together these used 30 vCPU-hours."]}}